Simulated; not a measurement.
{"formula": "Nb4MnRh5", "space_group": "P4/mmm", "property": "orbital make-up of the electronic states", "method": {"name": "r²SCAN, with Löwdin's projections of the states", "program": "our DFT code", "known_error": "In our tests on 61 crystals, our DFT code and VASP agreed within 0.05 eV on a centre and 1 point on a share nine times in ten, but another choice of orbitals often changes a share by 10 to 60% of itself, and typically moves a centre by 0.1 eV, or by 0.3 for an early metal's d and 0.7 for a metal's p."}, "notes": ["Our DFT code projects the states on free atoms' orbitals, made orthogonal by Löwdin's method, and our own script averages over energy, so counts and shares are approximate.", "A shell's centre is the mean energy of the middle 80% of its filled states, over all its element's atoms, and its marks are the means around their 10% and 90% points. Its count includes its share of the bonds, so a formally empty shell has one too.", "Energies are from the Fermi level, and states are counted down to −12 eV, or −17 for Nb 4d. A shell may have gaps between its marks, so its centre is a mean and needn't be a level. Weight in a distant band can pull a mark far out, and the centre too.", "Densities of states are of both spins, and are converged to about 5%, except beside narrow peaks and in dips. Those at the Fermi level are averaged over about 0.1 eV, so beside a steep edge they take in its tail.", "The rest of the states lies in shells that aren't named, such as most elements' outer s, or in no orbital, as between the atoms. Most metals' empty p shells aren't projected on, so their neighbours' counts and shares take in part of that weight.", "The remaining notes are on the crystal's structure and ground state.", "A non-collinear magnetic order, of which none was calculated, may be lower.", "r²SCAN can give a metal moments that are too large, or that the real one lacks, and can choose the wrong order."], "caution": "The crystal's structure or ground state is in some doubt; see the notes after the results.", "values": {"filled_shells": {"Nb 4d": {"electrons_per_atom": 4.1, "centre_eV": -2.49, "lower_mark_eV": -4.8, "upper_mark_eV": -0.4}, "Mn 3d": {"electrons_per_atom": 5.5, "centre_eV": -2.97, "lower_mark_eV": -4.8, "upper_mark_eV": -1.0}, "Rh 4d": {"electrons_per_atom": 8.3, "centre_eV": -2.93, "lower_mark_eV": -4.7, "upper_mark_eV": -1.0}}, "states_at_the_fermi_level_per_eV_per_atom": 0.77, "mean_states_per_eV_per_atom_in_ranges_from_the_fermi_level": {"−1.5 to 0 eV": 1.03, "−0.3 to 0 eV": 0.8, "0 to 0.3 eV": 0.76, "0 to 1.5 eV": 0.68}, "shares_at_the_fermi_level_percent": {"Nb 4d": 52, "Rh 4d": 31, "Mn 3d": 4, "the rest": 14}, "states_at_the_fermi_level_per_eV_per_atom_of_its_element": {"Nb 4d": 1.0, "Mn 3d": 0.3, "Rh 4d": 0.47}}, "structure": {"cell": {"a": 2.86, "c": 18.709}, "sites": [["Nb", "2g", 0, 0, 0.1927], ["Nb", "2g", 0, 0, 0.3975], ["Mn", "1a", 0, 0, 0], ["Rh", "1d", 0.5, 0.5, 0.5], ["Rh", "2h", 0.5, 0.5, 0.0917], ["Rh", "2h", 0.5, 0.5, 0.2951]], "relaxed_in": "r²SCAN", "starting_structure": "a calculated one from the Alexandria database"}, "ground_state": {"method": "r²SCAN", "program": "our DFT code", "energy_above_hull_meV_per_atom": 11, "magnetic_order": "antiferromagnetic"}, "notes_on_the_results": {"notes": ["Within 1.5 eV of the Fermi level the density of states, per eV and atom and averaged over about 0.1 eV, is highest (1.24) at −0.85 eV. Within 1.5 eV of the Fermi level it is lowest (0.54) at +0.80 eV.", "The remaining notes are on the crystal's structure and ground state.", "In its magnetic order, a distortion shifts atoms by up to 0.02 Å, which is averaged out in the structure that is given."]}, "run_times": {"this_property": ["Our DFT code, r²SCAN single point with density of states (40 atoms, 405 k-points, 2,048-point k-mesh for the density of states, spin-polarised): 26 min on 32 vCPUs (AMD EPYC)."]}}